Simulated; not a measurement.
{"formula": "ZnTa2O6", "space_group": "P4_2/mnm", "property": "thermal expansion", "method": {"name": "the quasi-harmonic approximation to first order (Grüneisen's relation), by finite displacements in r²SCAN", "program": "The DFT code for the forces and stresses, with our own scripts for the phonons and their sums", "known_error": "In our test of r²SCAN on 31 insulators without moments, mostly simple and all bonded in three dimensions, which left out unsettled results, the mean coefficient near 300 K was typically 9% from the measured one, and nine in ten were within 20%."}, "notes": ["Wavevectors q are in the reciprocal axes of the conventional cell.", "The values leave out spin–orbit coupling.", "The remaining notes are on the crystal's structure and ground state.", "In a wide-gap oxide of Ti, V, Nb, Ta, Mo or W, the gap in r²SCAN is typically 0 to 15% below the measured edge of absorption, by our tests."], "structure": {"cell": {"a": 4.739, "c": 9.188}, "sites": [["Zn", "2a", 0, 0, 0], ["Ta", "4e", 0, 0, 0.332], ["O", "4f", 0.3109, 0.3109, 0], ["O", "8j", 0.2957, 0.2957, 0.323]], "relaxed_in": "r²SCAN", "starting_structure": "a calculated one from the Materials Cloud three-dimensional crystals database, as copied in the data set Massive Atomic Diversity"}, "values": {"mean_linear_expansion_at_300_K_1e-6_per_K": null}, "ground_state": {"method": "r²SCAN", "program": "dft", "energy_above_hull_meV_per_atom": 7, "magnetic_order": "none"}, "notes_on_the_results": {"notes": ["The expansion isn't settled, since its modes vary too much over the zone: a set of wavevectors and a finer one give mean linear coefficients of 8.2 and 7.1 × 10⁻⁶/K, and differ by up to 2.1 along an axis. The numbers that follow may be far off, and aren't counted as results. The phonons are frozen waves at 4 special wavevectors, in supercells of up to 72 atoms, with the crystal pulled and pushed by up to 0.8%. As a check, a set that samples the zone more coarsely (one special wavevector, in a supercell of 72 atoms) gives a mean coefficient of 8.2 × 10⁻⁶/K and a mean Grüneisen parameter of 1.79, both at 300 K. Along an axis the two sets' coefficients differ by up to 2.1 × 10⁻⁶/K. Both sets were chosen by the learned potentials PET-OMAD and PET-OMat, which give 5.9 and 7.8 × 10⁻⁶/K for the mean coefficient at 300 K, on structures that the potentials relaxed and DFT didn't.", "At 300 K the mean linear coefficient is 7.1 × 10⁻⁶/K: 6.2 across c and 9.0 along c. The mean coefficient is 6.0 at 200 K, 7.7 at 400 K, 8.1 at 500 K, 8.4 at 700 K, 8.7 at 1000 K and 8.7 at 1300 K, and averages 8.2 from 300 to 1000 K. The modes and the stiffness are kept as at 0 K, so above 300 K a real crystal's coefficient usually rises further than these do. At 100 K these wavevectors give 3.9, which may be far off, since they stand poorly for the lowest modes.", "At 300 K the coefficient is the mean Grüneisen parameter, 1.55, times the heat capacity, 2.76 J/(K cm³), over three times the bulk modulus, 200.4 GPa by Reuss's bound, all at the volume that zero-point motion gives at 0 K. The first two multiply to the thermal pressure coefficient, by which the pressure rises at fixed volume: 4.28 MPa/K. The full quasi-harmonic approximation, which lets the crystal soften as it swells, gives 7.5 × 10⁻⁶/K, and in insulators tends to overshoot. Here the full approximation takes each frequency as a straight line in the strain. In our test on seven cubic crystals, a fifth to a third of its rise over the first-order value came from that simplification.", "The lowest third of the modes, at 133 cm⁻¹ on average and with 49% of their kinetic energy on Ta, have a Grüneisen parameter of 2.25, and add 4.3 × 10⁻⁶/K to the mean coefficient. For the middle third (321 cm⁻¹, 82% on O) those are 0.81 and 1.3, and for the highest (605 cm⁻¹, 97% on O) 1.42 and 1.5. In the coarser set of wavevectors the parameters differ from these by up to 0.56, and the frequencies by up to 1%. Modes with a negative Grüneisen parameter cancel 1% of what the rest adds. In the coarser set that share is 3%.", "If the cell were held, the thermal pressure would grow by 3.99 across c and 5.39 along c, in MPa/K. The compliances that turn that into strain, at the volume of 0 K, are S₁₁ + S₁₂ = 3.20, S₁₃ = −1.23 and S₃₃ = 3.50 per TPa.", "Zero-point motion changes the static crystal's volume by +0.58%, and warming to 300 K by a further +0.41%, which makes 11.58 Å³ per atom. That takes the bulk modulus from the static crystal's 205.2 GPa to 197.1. The heat capacity at 300 K is 19.2 J/(K·mol of atoms) at constant volume, and 19.4 at constant pressure.", "The calculated modes' frequencies follow, in cm⁻¹ at the volume of 0 K, with each one's Grüneisen parameter under an even pressure in brackets. At q = (1/4, 0, 0), which stands for 25.0% of the zone: 37 (8.71), 44 (4.09), 56 (3.17), 76 (1.49), 91 (3.61), 93 (1.44), 98 (3.08), 108 (0.64), 138 (4.18), 140 (4.48), 152 (0.07), 153 (−1.30), 156 (0.28), 199 (1.67), 207 (1.11), 208 (−0.50), 211 (2.34), 218 (0.55), 223 (1.45), 229 (2.76), 234 (−0.36), 238 (1.10), 248 (0.97), 276 (0.65), 288 (−0.13), 288 (0.96), 305 (0.07), 306 (0.56), 361 (1.29), 361 (2.07), 363 (0.14), 399 (1.64), 400 (0.49), 408 (1.63), 414 (1.63), 414 (0.55), 435 (1.61), 450 (1.35), 450 (1.40), 461 (1.54), 527 (1.41), 536 (1.46), 537 (1.37), 557 (1.63), 570 (1.45), 584 (1.76), 616 (1.93), 630 (2.02), 663 (1.20), 666 (1.15), 747 (0.85), 806 (1.09), 848 (1.02), 870 (1.06). At q = (1/4, 0, 1/2), which stands for 25.0% of the zone: 2 × 48 (4.42), 2 × 77 (1.24), 2 × 88 (2.97), 2 × 123 (2.99), 2 × 134 (2.05), 2 × 156 (−0.32), 2 × 168 (1.65), 2 × 188 (1.11), 2 × 203 (1.46), 2 × 225 (1.63), 2 × 242 (0.78), 2 × 264 (−0.02), 2 × 288 (0.43), 2 × 305 (0.18), 2 × 356 (1.86), 2 × 399 (1.64), 2 × 406 (0.51), 2 × 415 (1.64), 2 × 437 (1.06), 2 × 480 (1.36), 2 × 516 (1.55), 2 × 547 (1.40), 2 × 576 (1.70), 2 × 623 (1.99), 2 × 665 (1.17), 2 × 765 (0.94), 2 × 862 (1.05). At q = (1/2, 1/4, 0), which stands for 25.0% of the zone: 2 × 38 (8.72), 2 × 90 (0.57), 2 × 92 (3.05), 2 × 99 (0.52), 2 × 133 (−0.06), 2 × 144 (4.22), 2 × 169 (2.08), 2 × 214 (2.03), 2 × 233 (0.43), 2 × 242 (0.61), 2 × 261 (0.35), 2 × 273 (0.08), 2 × 289 (0.39), 2 × 306 (1.07), 2 × 352 (1.09), 2 × 356 (0.98), 2 × 393 (1.72), 2 × 398 (1.39), 2 × 447 (1.48), 2 × 449 (1.52), 2 × 512 (1.48), 2 × 543 (1.40), 2 × 574 (1.50), 2 × 579 (1.73), 2 × 664 (1.30), 2 × 814 (1.04), 2 × 835 (1.12). At q = (1/2, 1/4, 1/2), which stands for 25.0% of the zone: 2 × 46 (5.55), 2 × 85 (2.27), 2 × 93 (0.47), 2 × 117 (1.66), 2 × 136 (3.00), 2 × 150 (1.75), 2 × 167 (1.05), 2 × 184 (2.30), 2 × 232 (0.14), 2 × 240 (0.86), 2 × 265 (0.82), 2 × 273 (0.53), 2 × 283 (0.04), 2 × 318 (1.10), 2 × 344 (0.91), 2 × 374 (0.93), 2 × 374 (1.51), 2 × 420 (1.74), 2 × 433 (1.53), 2 × 468 (1.23), 2 × 507 (1.40), 2 × 533 (1.62), 2 × 569 (1.69), 2 × 587 (1.53), 2 × 664 (1.30), 2 × 819 (1.05), 2 × 829 (1.11).", "In DFT the crystal has no imaginary mode at the wavevectors that were calculated for these numbers, near the volume that zero-point motion gives it. It is stable throughout the zone in the learned potentials PET-OMAD and PET-OMat, on structures that the potentials relaxed and DFT didn't. Left out are defects, melting and other changes of phase, and any anharmonicity beyond the modes' shift with strain.", "A separate calculation of its harmonic spectrum, by frozen waves, found no imaginary mode at its own wavevectors.", "The remaining notes are on the crystal's structure and ground state.", "The crystal lies 7 meV per atom above another structure of this formula, a measured one (COD 2002311) in space group Pbcn."]}, "run_times": {"this_property": ["The learned potential PET-OMAD, relaxation, and quasi-harmonic phonons in supercells (18-atom unit cell): 3.8 min on 4 vCPUs (AMD EPYC).", "The learned potential PET-MAD, relaxation, and quasi-harmonic phonons in supercells (18-atom unit cell): 3.4 min on 4 vCPUs (AMD EPYC).", "The learned potential PET-OMat, relaxation, and quasi-harmonic phonons in supercells (18-atom unit cell): 2.4 min on 4 vCPUs (Intel Xeon).", "r²SCAN single point, 18 runs (18 atoms, 128 k-points): 9 to 22 s each on 4 vCPUs (Intel Xeon), summing to 4.0 min.", "r²SCAN single point, 156 runs (72 atoms): from 19 s (16 k-points) to 2.7 min (3×3×3 k-mesh) on 16 vCPUs, summing to 1.9 h.", "Together these used 32 vCPU-hours."]}}